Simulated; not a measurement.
{"series": "Knocking Ge, kicked with any ligands of its own, off Si₀.₅Ge₀.₅(100)-(2×1), with one H on each dimer atom, along the normal, after a modification (8 in the cell, or 6.5 per nm²)", "what_changes": "the modifier, and with it the site", "about": "These values are gathered from the members' own records, and the series may have further members that aren't given here. A pair of members is compared in the methods that have both. The methods disagree on it if two put it in opposite orders, each by more than any stated margin, and it's otherwise too close to tell if one is within that margin. Signs are counted likewise. A percentage is null where the mean size is within the margin. Agreement between methods doesn't show that they're right.", "quantities": [{"quantity": "the least kick that takes it off, in eV", "methods_and_checks": ["Molecular dynamics in r²SCAN in VASP, on few k-points, with each threshold found to within 3%. Where surfaces are compared, each has one site, chosen for its few bonds to the host, and beside a foreign atom if any is. It needn't be the easiest site. A group's atoms all get the same velocity, and the threshold for a recoil of just one of them could be quite different. A sample was searched again in other functionals. Three thresholds in r²SCAN were checked against electron-beam damage. A threshold's largest part is the energy to free an atom, which was checked by 24 elements' cohesive energies, without zero-point or spin–orbit terms. In r²SCAN those are a mean of 0.36 eV (6%) off, and the differences between elements 0.51 eV (25%), of which 94% have the right sign. The three thresholds meet the marks that were set beforehand, and those differences miss theirs, of 20%. Neither check has a surface of this sort, so it's unchecked."], "members": [{"member": "H replaced by Cl: GeCl from atom 67, with 3 bonds to Ge and Si", "r²SCAN": 6.81}, {"member": "added O: GeH from atom 69, with 3 bonds to Ge, O and Si", "note": "It probably has to squeeze past another atom. Its own record lists doubts.", "r²SCAN": 13.5}]}, {"quantity": "the frozen removal energy, in eV", "methods_and_checks": ["In VASP, on few k-points. The energy to take the kicked atoms far away with every atom frozen, theirs and the slab's, as single points on the r²SCAN structure. The slab and the free atoms are each neutral, and each the lowest that a few starting spins led to. The other methods start from r²SCAN's electronic states, and only rVV10 has long-range dispersion. Nothing relaxes, so it's more than a desorption energy. It can't be measured."], "members": [{"member": "H replaced by Cl: GeCl from atom 67, with 3 bonds to Ge and Si", "r²SCAN": 5.07, "r²SCAN+rVV10": 5.34, "PBEsol": 5.0, "RPBE": 4.05, "HSE06": 5.11}, {"member": "added O: GeH from atom 69, with 3 bonds to Ge, O and Si", "note": "Its own record lists doubts.", "r²SCAN": 6.87, "r²SCAN+rVV10": 7.06, "PBEsol": 6.83, "RPBE": 5.67, "HSE06": 6.99}], "agreement": {"margin": 0.1, "all methods": {"on_each_member's_sign": {"agree": 2, "disagree": 0}, "on_each_pair's_order": {"agree": 1, "disagree": 0}}, "r²SCAN+rVV10 against r²SCAN": {"on_each_member's_sign": {"agree": 2, "disagree": 0}, "on_each_pair's_order": {"agree": 1, "disagree": 0}, "mean_difference": 0.23, "mean_absolute_difference_as_percent_of_the_mean_size": 3.9, "mean_absolute_difference_in_changes_between_members_as_percent_of_their_mean_size": 4.4}, "PBEsol against r²SCAN": {"on_each_member's_sign": {"agree": 2, "disagree": 0}, "on_each_pair's_order": {"agree": 1, "disagree": 0}, "mean_difference": -0.055, "mean_absolute_difference_as_percent_of_the_mean_size": 0.9, "mean_absolute_difference_in_changes_between_members_as_percent_of_their_mean_size": 1.7}, "RPBE against r²SCAN": {"on_each_member's_sign": {"agree": 2, "disagree": 0}, "on_each_pair's_order": {"agree": 1, "disagree": 0}, "mean_difference": -1.11, "mean_absolute_difference_as_percent_of_the_mean_size": 18.6, "mean_absolute_difference_in_changes_between_members_as_percent_of_their_mean_size": 10.0}, "HSE06 against r²SCAN": {"on_each_member's_sign": {"agree": 2, "disagree": 0}, "on_each_pair's_order": {"agree": 1, "disagree": 0}, "mean_difference": 0.08, "mean_absolute_difference_as_percent_of_the_mean_size": 1.3, "mean_absolute_difference_in_changes_between_members_as_percent_of_their_mean_size": 4.4}}}]}